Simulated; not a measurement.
{"formula": "Ba5Pt2Au5", "space_group": "C2/m", "property": "Mössbauer parameters", "of": {"nucleus": "197Au"}, "method": {"name": "r²SCAN", "program": "dft", "known_error": "Those of linear gold(I) were 11 to 38% too small, and those of square-planar gold(III) up to 1.9 mm/s off, most of all where the measured one is near zero."}, "notes": ["Spin–orbit coupling is left out, which can move the gradients at and beside Pt and Au. In our tests it moved some heavy elements' by next to nothing, and Bi's in Bi₂Se₃ by over half.", "The line was fitted to shifts from −1.47 to +2.45 mm/s, so one outside that range may be further off."], "structure": {"cell": {"a": 16.812, "b": 4.557, "c": 12.547, "beta": 131.11}, "sites": [["Ba", "2a", 0, 0, 0], ["Ba", "4i", 0.3007, 0, 0.4135], ["Ba", "4i", 0.3803, 0, 0.1819], ["Pt", "4i", 0.3869, 0, 0.739], ["Au", "2c", 0, 0, 0.5], ["Au", "4i", 0.061, 0, 0.3326], ["Au", "4i", 0.2931, 0, 0.8551]], "relaxed_in": "r²SCAN", "starting_structure": "a calculated one from the Alexandria database"}, "values": {"sites": {"Au1": {"isomer_shift_mm_per_s": null, "quadrupole_splitting_mm_per_s": -3.66, "Vzz_1e21_V_per_m2": -34.3, "asymmetry": 0.2, "Vzz_axis": "towards a neighbouring Au"}, "Au2": {"isomer_shift_mm_per_s": null, "quadrupole_splitting_mm_per_s": 3.8, "Vzz_1e21_V_per_m2": 35.5, "asymmetry": 0.24, "Vzz_axis": "at 87° to its shortest bond (to Pt)"}, "Au3": {"isomer_shift_mm_per_s": null, "quadrupole_splitting_mm_per_s": -2.98, "Vzz_1e21_V_per_m2": -28.1, "asymmetry": 0.09, "Vzz_axis": "towards a neighbouring Pt"}}}, "ground_state": {"method": "r²SCAN", "program": "dft", "energy_above_hull_meV_per_atom": 41, "magnetic_order": "none"}, "notes_on_the_results": {"notes": ["The parameters are for atoms at rest. Velocities are for the γ ray of 77.3 keV. The splitting has the sign of eQVzz, for the ground level's tabulated quadrupole moment Q of +547 mb (Stone, IAEA, INDC(NDS)-0833, 2021). A site's number counts its element's sites in the structure's order.", "At Au1 the isomer shift comes out as +5.15 mm/s.", "At Au2 the isomer shift comes out as +5.93 mm/s.", "At Au3 the isomer shift comes out as +7.06 mm/s.", "By Löwdin's projections in the DFT code, Au1's d orbitals hold 9.77 electrons, and dxy + dx²−y² − (dxz + dyz)/2 − dz² is +0.03, with z along the axis of Vzz; Au2's d orbitals hold 9.69 electrons, and dxy + dx²−y² − (dxz + dyz)/2 − dz² is 0.00, with z along the axis of Vzz; Au3's d orbitals hold 9.73 electrons, and dxy + dx²−y² − (dxz + dyz)/2 − dz² is +0.03, with z along the axis of Vzz. These counts move charge from anions to cations, so they compare only between sites with like neighbours, and to about 0.03 electron. A positive imbalance makes Vzz more positive, but uneven p orbitals, which aren't counted, often outweigh it.", "The isomer shift is against a source in Pt, from the density at the nucleus by a straight line that is fitted to the measured shifts of 12 sites. It misses those by nearly a fifth of their range, so the shift isn't given as a value."]}, "run_times": {"this_property": ["r²SCAN single point with electric field gradients (12 atoms, 540 k-points): 49 s on 16 vCPUs (Intel Xeon).", "r²SCAN single point with electric field gradients on a coarser k-mesh as a check (12 atoms, 300 k-points): 2.0 min on 4 vCPUs (Intel Xeon).", "r²SCAN single point (12 atoms, 300 k-points): 33 s on 16 vCPUs (Intel Xeon).", "Together these used 30 vCPU-minutes."]}}